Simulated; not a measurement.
{"formula": "BiCuSnTe3", "space_group": "P2_1/m", "property": "electric field gradients and quadrupole couplings", "method": {"name": "r²SCAN+rVV10", "program": "dft", "known_error": "In our tests on 74 crystals, 83 quadrupole couplings of various elements lay typically 10% from the measured ones, and within 25% four times in five, though small ones can be far off."}, "notes": ["The gradients are for atoms at rest. Vzz is the tensor's principal value of largest size. A coupling is the size of eQVzz/h, for the isotope's tabulated quadrupole moment Q (Stone, IAEA, INDC(NDS)-0833, 2021, and for Bi arXiv:2503.19488). A site's number counts its element's sites in the structure's order. The gradients are calculated with harder PAW data than usual, which can change the gradients at elements other than Bi by about a tenth.", "Spin–orbit coupling is left out, which can move the gradients at and beside Bi, Sn and Te. In our tests it moved some heavy elements' by next to nothing, and Bi's in Bi₂Se₃ by over half.", "The remaining notes are on the crystal's structure and ground state.", "r²SCAN+rVV10 puts Cu's and Ag's filled d levels too high, so such a compound's gap is typically 0.6 to 1.1 eV too narrow, and can close."], "caution": "Some of these results are doubtful; see the notes after them.", "values": {"sites": {"Bi": {"Vzz_1e21_V_per_m2": -9.33, "asymmetry": 0.37, "Vzz_axis": "towards a neighbouring Te", "isotope": "209Bi", "quadrupole_coupling_size_MHz": 95.2, "highest_NQR_line_MHz": 15.7}, "Cu": {"Vzz_1e21_V_per_m2": 6.19, "asymmetry": 0.32, "isotope": "63Cu", "quadrupole_coupling_size_MHz": 32.9, "highest_NQR_line_MHz": 16.7}, "Sn": {"Vzz_1e21_V_per_m2": -4.19, "asymmetry": 0.36}, "Te1": {"Vzz_1e21_V_per_m2": -29.4, "asymmetry": 0.16}, "Te2": {"Vzz_1e21_V_per_m2": 13.3, "asymmetry": 0.84}, "Te3": {"Vzz_1e21_V_per_m2": -10.6, "asymmetry": 0.68}}}, "structure": {"cell": {"a": 9.102, "b": 4.321, "c": 9.613, "beta": 103.94}, "sites": [["Bi", "2e", 0.1595, 0.25, 0.1647], ["Cu", "2e", 0.5697, 0.25, 0.5161], ["Sn", "2e", 0.6647, 0.25, 0.1851], ["Te", "2e", 0.0753, 0.25, 0.815], ["Te", "2e", 0.2757, 0.25, 0.4875], ["Te", "2e", 0.5902, 0.25, 0.8613]], "relaxed_in": "r²SCAN+rVV10", "starting_structure": "a calculated one from the Alexandria database"}, "ground_state": {"method": "r²SCAN+rVV10", "program": "dft", "energy_above_hull_meV_per_atom": 70, "magnetic_order": "none"}, "notes_on_the_results": {"notes": ["By Löwdin's projections, Bi's p orbital along the axis of Vzz holds 0.90 electrons, and the two across it 0.87 each on average. These counts move charge from anions to cations, so they compare only between sites with like neighbours, and to about 0.03 electron. In our tests an imbalance of under 0.2 electron followed the gradient poorly.", "At Cu, Sn, Te1, Te2 and Te3, a coarser mesh of k-points may change the gradient by up to a quarter, or by 0.04 × 10²¹ V/m² where it is small.", "Where the asymmetry is near 1, Vzz's sign and axis say little."]}, "run_times": {"this_property": ["r²SCAN+rVV10 single point with electric field gradients, 2 runs (12 atoms, 800 eV cutoff): 47 s (240 k-points) and 2.2 min (528 k-points) on 16 vCPUs (AMD EPYC).", "r²SCAN+rVV10 single point (12 atoms, 240 k-points): 24 s on 16 vCPUs (AMD EPYC).", "Together these used 54 vCPU-minutes."]}}